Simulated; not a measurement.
{"formula": "CsCuRu2O8", "space_group": "R-3", "property": "Mössbauer parameters", "of": {"nucleus": "99Ru"}, "method": {"name": "r²SCAN", "program": "dft", "known_error": "In our tests its isomer shifts missed 11 measured ones by 0.06 mm/s on average, of a range of 1.9."}, "notes": ["The parameters are for atoms at rest. Velocities are for the γ ray of 89.4 keV. They are calculated without the U, on the structure and in the magnetic order that r²SCAN+U gave. The coupling is eQVzz, for the excited level's tabulated quadrupole moment Q of +231 mb (Stone, IAEA, INDC(NDS)-0833, 2021).", "The hyperfine field rests on the calculated magnetic order, leaves out its orbital and dipolar parts, which can be as large, and isn't given as a value. In our tests on two oxides, with parallel spins, it was 0.9 and 2.9 times the measured one.", "The isomer shift is against Ru metal, from the density at the nucleus by a straight line that is fitted to the measured shifts of 11 sites. Four of those are complex ions, which we calculated in salts of our own choice. We haven't compared this nucleus's calculated couplings with measured ones.", "The gradients are those of the magnetic state, whose order, uneven filling of the orbitals or slight distortion can give a site a gradient or an asymmetry that the structure's symmetry forbids.", "The gradient at Ru depends on how its open d shell is filled, which spin–orbit coupling, left out here, can change. In our tests on four salts of Fe with nearly degenerate d orbitals, the splittings were mostly 1.6 to 3 times too large.", "The remaining notes are on the crystal's structure and ground state.", "r²SCAN+U can choose the wrong magnetic order, or give one to a crystal that really has none."], "caution": "The crystal's structure or ground state is in some doubt; see the notes after the results.", "structure": {"cell": {"a": 5.15, "c": 26.564}, "sites": [["Cs", "3a", 0, 0, 0], ["Cu", "3b", 0, 0, 0.5], ["Ru", "6c", 0, 0, 0.2321], ["O", "6c", 0, 0, 0.2974], ["O", "18f", -0.002, 0.3537, 0.122]], "relaxed_in": "r²SCAN+U (U = 3 eV on Cu)", "starting_structure": "a calculated one from the Alexandria database"}, "values": {"sites": {"Ru": {"isomer_shift_mm_per_s": 0.6, "quadrupole_coupling_mm_per_s": 0.43, "Vzz_1e21_V_per_m2": 5.5, "asymmetry": 0, "Vzz_axis": "along c (towards a neighbouring O)", "contact_hyperfine_field_T": null}}}, "ground_state": {"method": "r²SCAN+U", "program": "dft", "energy_above_hull_meV_per_atom": 62, "magnetic_order": "ferrimagnetic", "kind_of_order_is_decided_in_this_method": false}, "notes_on_the_results": {"notes": ["At Ru the calculation gives a contact hyperfine field of −21.5 T, counted as positive along the crystal's net spin moment.", "By Löwdin's projections, Ru's d orbitals hold 5.92 electrons, and dxy + dx²−y² − (dxz + dyz)/2 − dz² is +0.08, with z along the axis of Vzz. These counts move charge from anions to cations, so they compare only between sites with like neighbours, and to about 0.03 electron. A positive imbalance makes Vzz more positive, but uneven p orbitals, which aren't counted, often outweigh it.", "The remaining notes are on the crystal's structure and ground state.", "The magnetic order is undecided, since the lowest states are too close to rank with confidence.", "The electrons with a U may settle in several states, and this is the lowest that a search found in this cell.", "The crystal comes out as a metal with its U, which suits insulators: a U favours moments, and an order of charges or orbitals that would open a gap can be missed.", "The ground state leaves out spin–orbit coupling, which is strong on Ru, and can change or remove the moments, and with them the order and any gap."]}, "run_times": {"this_property": ["r²SCAN single point (12 atoms, 49 k-points, spin-polarised): 20 s on 4 vCPUs (Intel Xeon).", "r²SCAN single point, 2 runs (12 atoms, 500 k-points, spin-polarised): 36 to 49 s each on 16 vCPUs (Intel Xeon).", "r²SCAN single point with electric field gradients, 2 runs (12 atoms, spin-polarised): 36 s (500 k-points) and 86 s (1,323 k-points) on 16 vCPUs (Intel Xeon).", "Together these used 57 vCPU-minutes."]}}